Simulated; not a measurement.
{"title": "A matched pair for the selective deposition of Mo: MoCl₅, with BuSH as the inhibitor, on Mo(110) and on aminated cristobalite", "precursor": "MoCl₅ [molybdenum pentachloride]", "inhibitor": "BuSH [butanethiol]", "co-reactant": "H₂ [hydrogen]", "series": ["Selective deposition: MoCl₅ [molybdenum pentachloride], after BuSH [butanethiol], on two surfaces. The first is bare Mo(110), and the second is each member in turn"], "method": "Plane-wave PAW DFT, on periodic slabs. Learned potentials quenched any glass and proposed the poses and paths, and r²SCAN+rVV10 refined the lowest, so it gives the structures, bond lengths and charges. The other functionals' energies are single points on those structures, with hybrids only where the slab has a gap. A lower pose or path may exist, and only a few sorts of first reaction were searched. On a layer those were up to three sorts at what is left of the surface, and one attack on the inhibitor.", "known_errors": "Such calculations failed our test of whether they predict a measured selectivity. A kinetic rule, which we fixed beforehand, turned their energies into a call of growth on one surface, on the other, or with no selectivity. It was right for 22 of 50 published cases (44%), where always saying “no selectivity” is right for 25. Of the 25 selective cases it got 6 and had 3 backwards, and it called 9 of the other 25 selective. Where all the functionals agreed it was right for 19 of 38. On 24 further cases it got 11, as does that same guess. This tests the slabs, the energies and that rule together, and says nothing of any one energy's accuracy. The simpler comparisons of rates that are given here weren't tested themselves, and neither they nor the methods' agreement should be read as a forecast of whether or where a film grows. Each surface is one small, ideal patch, which is taken to stay as it is. A rate is that of the most reactive site that was found, however scarce, so a face with few such sites can seem as reactive as one with many. Steps, grain boundaries, dirt, later reactions, the precursor's decomposition in the gas and the growth of nuclei are left out, so a ratio of first steps' rates isn't a film's selectivity. This method's transition states missed our check against measurements: r²SCAN+rVV10 put 18 of 19, mostly of small molecules on silicon and metals, lower against the gas than experiments do, and was off by 0.38 eV on average (76% of their mean size, or 3.7 decades in a rate at 250 °C), and rev-vdW-DF2 by 0.30 eV (59%). A second check judged r²SCAN+rVV10's mean errors by pass marks that we fixed beforehand. Its measurements are mostly of small molecules, and its desorptions mostly of weakly bound ones, near 200 K. The 55 free-energy barriers to desorption from metals were 22% off, mostly too high, which passes, but is no better than guessing one value for all (rev-vdW-DF2 was 30% off, mostly too low, and misses). Without Au and Ag r²SCAN+rVV10's error is 32%, which would miss. The 31 on bare oxides and graphite were 18% off, which passes (rev-vdW-DF2 was 29% off, and misses). The 20 prefactors of desorption were 1.5 decades off, mostly too high, which only just passes, but is no better than guessing one value for all. The 16 free-energy barriers to a first reaction on metals were 26% off, mostly too low, which misses (rev-vdW-DF2 was 26% off, mostly too low, and misses). The 14 free-energy barriers to a layer's decomposition on metals were 51% off, mostly too high, which misses, and is no better than guessing one value for all (rev-vdW-DF2 was 50% off, and misses). The worst was four times too high, in a perfect layer that left its fragments no free site, and 3 more layers gave no value. The 10 chances that a precursor reacts at a collision were 4.2 decades off, too high in 8, which misses, and is no better than guessing one value for all (rev-vdW-DF2 was 4.0 decades off, too high in 8, and misses). About half of those references are our estimates from the dose that saturates a face, whereas the calculation is for its best site. The 12 chances that H₂ or CH₄ reacts at a collision with a metal were 1.6 decades off, too high in 12, which passes (rev-vdW-DF2 was 1.0 decades off, too high in 10, and passes). The 43 full layers' densities were 27% off, which misses. On metals the outcome was right for 42 of 43 molecules that react on heating, and 18 of 27 that leave whole, which misses. Another 5 of its slowest cases hadn't ended. No rate was checked for a precursor of Mo, Ru or Hf, on a native oxide, or for any precursor on a layer. The aminated cristobalite slab isn't in its lowest form. The values here count from the slab as it was prepared, unless they say otherwise. We didn't test whether a state has taken a lower form.", "definitions": "Energies are electronic ones, in eV, with no zero-point term. A binding energy, a top and a reaction energy count from the surface and the molecule apart, and are negative where they lie lower. A reaction's top is its highest saddle, or what stands in for one, and its products may lie higher still. Its barrier is that top above the whole molecule's bound state, as it's given. No barrier was searched between that state and the gas or a path's start, so the desorption barrier is taken as the binding's size. A reaction's values are those of the site where its path was followed, and its product may lie lower at another. A table of the fastest reaction's rates takes each method's own fastest at each temperature. But on a layer each reaction's way in from the gas was followed too, and gives the top where it's the harder step. A layer's loss counts from the intact layer, with any co-reactant apart. It's that of one of the better-held molecules, so a weaker one may go sooner, and the last ones later. A method that has no value for it is given r²SCAN+rVV10's in the fates. Those and the uptakes are a freshly dosed layer's, before any co-reactant. A star marks what is bound to the surface, and ·H a molecule or ligand that has taken up a hydrogen.", "rates": {"about": "Rates are by transition-state theory, from each named method's energies on r²SCAN+rVV10's structures, with a value for each temperature. The spread is the range of the methods' logarithms. rev-vdW-DF2 and optB88-vdW are close kin, so their agreement shows little. Gases are ideal, with their translation, rigid rotation, symmetry number and spin. Calculated vibrations are r²SCAN+rVV10's harmonic ones, of the whole molecule and of the surface's light atoms that it engages. A small imaginary one counts as real, and any under 50 cm⁻¹ is raised to that. Vibrations from the clean face are r²SCAN+rVV10's harmonic ones for the same sort of state without the inhibitor, so they leave out any entropy that crowding takes. Estimated vibrations come from a rule of ours, which turns a gas's rigid motions into soft vibrations and is fitted to calculated ones, so their prefactors are only typical ones. On 919 calculated states, most of them outside that fit, it misses the free energy's thermal part by 12% on average (about 13-fold in a rate at 280 °C), and by far more with bulky ligands, so it's shifted to match a like calculated state where there is one. Every site is taken to cover 0.2 nm², to match the calculated one, to ignore its neighbours and to trap each molecule that strikes it while it's empty. Desorption follows from that by detailed balance. “At once” marks a constant over kT/h, about 10¹³ s⁻¹, where this theory fails and no spread is given. A reaction's rate is how fast an unreacted site is converted for good, if that were its only reaction. A product can fall back until its by-product leaves, or until a further step uses it up, which is assumed to take a second. Only the time that a site spends unreacted is counted, unless a reaction's note says otherwise, so a rate can exceed that step's. A reaction with no barrier, whose product lies below the bound molecule, is taken straight from the gas, with no wait as that molecule, so its rate is an upper limit. A layer's group that leaves as a molecule counts as lost only once it's in the gas. An H atom that splits off an arriving molecule on a metal is assumed not to return. The rate includes the wait for a molecule, so it can't exceed the collisions, and methods that all reach that limit may still differ on the barrier. Tunnelling, other conformers and a weakly bound molecule's free gliding are left out, so the spread isn't the whole error. These are single steps on an ideal face, and not rates of growth.", "celsius": [250, 400, 550], "pressures_Pa": {"inhibitor": 100, "co-reactant": 100}}, "surfaces": {"Mo(110)": {"is": "bare Mo(110)", "work_function_eV": {"r²SCAN+rVV10": 4.74}}, "aminated cristobalite": {"is": "α-cristobalite SiO₂(101) with 4.9 NH₂ per nm²", "note": "Its top sheet keeps the crystal's tilts. In r²SCAN+rVV10 another pattern of tilts is lower, by 9 meV for each NH₂.", "slab's_band_edges_from_the_vacuum_eV": {"r²SCAN+rVV10": {"highest_filled": -5.94, "lowest_empty": -0.5}, "HSE06-D3(BJ)": {"highest_filled": -6.7, "lowest_empty": -0.61}}}}, "precursor_on_the_clean_surfaces": {"Mo(110)": {"cell": "1.12 nm², 64 atoms before the gas, 3×3 k-points and 510 eV", "doubts": ["Some of these results are doubtful; see the notes after them."], "whole_molecule": {"held_by": "4 bonds between its Mo and the face's Mo and 8 bonds between its Cl and the face's Mo", "shortest_distances_Å": {"its Mo to the face's Mo": 2.58, "its Cl to the face's Mo": 2.41}, "its_most_stretched_bond": "Mo–Cl, by 16%", "bader_charge_of_the_bound_molecule_e": -1.8, "binding_energy_eV": {"r²SCAN+rVV10": -6.78, "rev-vdW-DF2": -6.31, "optB88-vdW": -6.23, "spread": "0.55 eV (8%)"}, "vibrations": "calculated", "desorption": {"log10_prefactor_per_second_at_400_C": 17.4, "log10_rate_constant_per_second": {"r²SCAN+rVV10": [-46.6, -32.3, -23.3], "rev-vdW-DF2": [-42.0, -28.8, -20.4], "optB88-vdW": [-41.3, -28.2, -19.9], "spread": [5.3, 4.1, 3.4]}}}, "fastest_reaction_by_r²SCAN+rVV10_at_400_C": {"equation": "MoCl₅ → MoCl₄* + Cl*", "doubts": ["Some of these results are doubtful; see the notes after them."], "sort": "scission of its Mo–Cl bond", "bader_charge_of_the_gas's_atoms_at_its_end_e": -2.19, "reaction_energy_eV": {"r²SCAN+rVV10": -7.56, "rev-vdW-DF2": -6.98, "optB88-vdW": -6.85, "spread": "0.71 eV (9%)"}, "vibrations": "calculated", "notes_on_the_results": {"doubts": ["No barrier was found on the path to its product, so its rate is an upper limit."]}}, "notes_on_the_results": {"doubts": ["The search for poses also met a reacted state (MoCl₅ → MoCl₃* + Cl* + Cl*) at about -7.7 eV in r²SCAN+rVV10, below the bound molecule and every product on the surface that is given. No path to it is given, so the molecule may be held more firmly than these values and rates suggest."]}}, "aminated cristobalite": {"cell": "1.63 nm², 120 atoms before the gas, 1×1 k-points and 540 eV", "whole_molecule": {"held_by": "1 bond between its Mo and the face's N", "shortest_distances_Å": {"its Mo to the face's N": 2.26}, "its_most_stretched_bond": "Mo–Cl, by 4%", "bader_charge_of_the_bound_molecule_e": -0.22, "binding_energy_eV": {"r²SCAN+rVV10": -1.6, "rev-vdW-DF2": -1.42, "optB88-vdW": -1.64, "HSE06-D3(BJ)": -1.7, "spread": "0.28 eV (18%)"}, "vibrations": "calculated", "desorption": {"log10_prefactor_per_second_at_400_C": 17.9, "log10_rate_constant_per_second": {"r²SCAN+rVV10": [3.9, 7.0, 9.0], "rev-vdW-DF2": [8.3, 10.1], "optB88-vdW": [3.5, 6.7, 8.8], "HSE06-D3(BJ)": [2.9, 6.3, 8.4]}}}, "fastest_reaction_by_r²SCAN+rVV10_at_400_C": {"equation": "N–H* + MoCl₅ → N–MoCl₄* + HCl", "sort": "exchange of its Cl with the face's N–H", "lengths_at_its_top_Å": {"N–H, parting": 3.22, "Mo–Cl, parting": 3.37, "Mo–N, forming": 1.87}, "reaction_energy_with_the_by_product_in_the_gas_eV": {"r²SCAN+rVV10": -0.43, "optB88-vdW": -0.48, "HSE06-D3(BJ)": -0.68}, "the_same_with_the_product_settled_to_a_lower_form_which_the_rates_do_not_use_eV": {"r²SCAN+rVV10": -1.15, "rev-vdW-DF2": -0.97, "optB88-vdW": -1.09, "HSE06-D3(BJ)": -1.52, "spread": "0.55 eV (48%)"}, "desorption_barrier_of_the_by_product_eV": {"r²SCAN+rVV10": 0.89, "rev-vdW-DF2": 0.76, "optB88-vdW": 0.83, "HSE06-D3(BJ)": 0.87, "spread": "0.13 eV (15%)"}, "vibrations": "calculated", "log10_prefactor_per_second_at_400_C": 12.3, "notes_on_the_results": {"doubts": ["At its path's end the HCl has given its proton to another atom, so its desorption energy includes its forming again."]}}}}, "inhibitor_on_the_clean_surfaces": {"Mo(110)": {"cell": "1.12 nm², 64 atoms before the gas, 3×3 k-points and 510 eV", "whole_molecule": {"held_by": "2 bonds between its S and the face's Mo", "shortest_distances_Å": {"its S to the face's Mo": 2.42}, "bader_charge_of_the_bound_molecule_e": -0.24, "binding_energy_eV": {"r²SCAN+rVV10": -2.05, "rev-vdW-DF2": -1.85, "optB88-vdW": -1.84, "spread": "0.21 eV (10%)"}, "vibrations": "calculated", "desorption": {"log10_prefactor_per_second_at_400_C": 17.8, "log10_rate_constant_per_second": {"r²SCAN+rVV10": [-0.9, 3.3, 5.9], "rev-vdW-DF2": [1.0, 4.8, 7.1], "optB88-vdW": [1.1, 4.9, 7.2], "spread": [2.0, 1.6, 1.3]}}}, "fastest_reaction_by_r²SCAN+rVV10_at_400_C": {"equation": "BuSH → C₄H₉S* + H*", "sort": "a reaction in which its S–H bond parts", "lengths_at_its_top_Å": {"S–H, parting": 1.41}, "bader_charge_of_the_gas's_atoms_at_its_end_e": -1.1, "reaction_energy_eV": {"r²SCAN+rVV10": -3.77, "rev-vdW-DF2": -3.44, "optB88-vdW": -3.4, "spread": "0.37 eV (10%)"}, "vibrations": "calculated and estimated", "log10_prefactor_per_second_at_400_C": 12.4}, "other_reactions": [{"equation": "BuSH → SBu* + H*, by S–H scission", "r²SCAN+rVV10": {"reaction_energy_eV": -3.78}}, {"equation": "BuSH → C₄H₉S* + H*, by C–H scission", "r²SCAN+rVV10": {"reaction_energy_eV": -2.39}}]}, "aminated cristobalite": {"cell": "1.63 nm², 120 atoms before the gas, 1×1 k-points and 540 eV", "whole_molecule": {"held_by": "1 hydrogen bond between its S and the face's H", "shortest_distances_Å": {"its S to the face's H": 2.66}, "bader_charge_of_the_bound_molecule_e": 0.01, "binding_energy_eV": {"r²SCAN+rVV10": -0.66, "rev-vdW-DF2": -0.59, "optB88-vdW": -0.8, "HSE06-D3(BJ)": -0.72, "ωB97M-V": -0.69, "spread": "0.21 eV (32%)"}, "vibrations": "calculated", "desorption": {"log10_prefactor_per_second_at_400_C": 16.8, "log10_rate_constant_per_second": {"r²SCAN+rVV10": [11.8, 13.0, "at once"], "rev-vdW-DF2": [12.5, "at once", "at once"], "optB88-vdW": [10.4, 11.9, 12.8], "HSE06-D3(BJ)": [11.2, 12.5, "at once"], "ωB97M-V": [11.5, 12.7, "at once"], "spread": [2.1, null, null]}}}, "fastest_reaction_by_r²SCAN+rVV10_at_400_C": {"equation": "NH₂* + BuSH → SBu* + NH₃", "sort": "condensation of its S–H with the face's N–H group", "lengths_at_its_top_Å": {"S–H, parting": 2.12, "H–N, forming": 1.05, "Si–S, forming": 3.01}, "vibrations": "calculated", "log10_prefactor_per_second_at_400_C": 10.6}, "other_reactions": [{"equation": "BuSH → SBu* + H*, by S–H scission, opening one of the face's Si–O bonds", "r²SCAN+rVV10": {"reaction_energy_eV": 1.14}, "notes_on_the_results": {"doubts": ["At 400 °C its product mostly falls back."]}}]}}, "inhibitor_layers": {"Mo(110)": {"form": "a layer of C₄H₉S from BuSH, held by S–Mo bonds (BuSH → C₄H₉S* + ½ H₂)", "molecules_in_the_cell": 9, "molecules_per_nm2": 5.9, "height_Å": 7.8, "bonds_to_the_face": {"S–Mo": {"for_each_molecule": 3.0, "mean_Å": 2.52}}, "share_of_the_face_hidden_from_above": 1.0, "widest_opening_from_above_Å": 0.0, "widest_opening_with_one_missing_Å": 0.5, "energy_of_adding_the_first_eV": {"r²SCAN+rVV10": -3.02, "rev-vdW-DF2": -2.81, "optB88-vdW": -2.8, "spread": "0.22 eV (7%)"}, "loss_by_heat": {"equation": "C₄H₉S* → C₄H₉* + S*", "doubts": ["Some of these results are doubtful; see the notes after them."], "reaction_energy_eV": {"r²SCAN+rVV10": -0.21, "rev-vdW-DF2": -0.24, "optB88-vdW": -0.14, "spread": "0.10 eV (48%)"}, "vibrations": "calculated and estimated", "notes_on_the_results": {"doubts": ["By r²SCAN+rVV10 at 400 °C its product mostly falls back, so its rate of crossing is an upper limit on its decomposing by this path.", "In C₄H₉S* → C₄H₉* + S* nothing was followed to the gas. Its products were reached by no joined path, and may still lie far above their lowest places. So the molecule may decompose nearly as fast as it crosses that top.", "Its reaction energy is that of a lower form of the product, to which no way was calculated.", "The layer is crowded, in that its weakest molecule gains 0.7 eV less than a lone one in r²SCAN+rVV10. Any one molecule's loss can relieve that, so a fast loss may only thin the layer."]}}, "loss_by_H₂": {"equation": "C₄H₉S* + H₂ → BuSH + H*", "doubts": ["Some of these results are doubtful; see the notes after them."], "reaction_energy_with_the_by_product_in_the_gas_eV": {"r²SCAN+rVV10": 1.88, "rev-vdW-DF2": 1.78, "optB88-vdW": 2.0, "spread": "0.22 eV (12%)"}, "vibrations": "calculated", "log10_rate_per_molecule_per_second": {"r²SCAN+rVV10": [-10.2, -2.1], "rev-vdW-DF2": [-7.8, -3.8, -1.6], "optB88-vdW": [-9.7, -5.4, -2.9]}, "notes_on_the_results": {"doubts": ["Its saddle is that of one stage of the reaction, and wasn't joined to the reactants and the product, so a higher one may lie on the way.", "The saddle relaxes back to a split H₂, whose energy is known only in r²SCAN+rVV10. The other methods' rates shift that by their median difference in 35 like losses on this face.", "This is of H₂'s binding. No bound state of the whole molecule was found.", "The layer is crowded, in that its weakest molecule gains 0.7 eV less than a lone one in r²SCAN+rVV10. Any one molecule's loss can relieve that, so a fast loss may only thin the layer."]}}}, "aminated cristobalite": {"form": "a layer of C₄H₉S from BuSH, held by S–Si bonds, in place of some of the face's NH₂ (BuSH + NH₂* → C₄H₉S* + NH₃)", "molecules_in_the_cell": 8, "molecules_per_nm2": 4.9, "height_Å": 5.2, "bonds_to_the_face": {"S–Si": {"for_each_molecule": 1.0, "mean_Å": 2.11}}, "share_of_the_face_hidden_from_above": 1.0, "widest_opening_from_above_Å": 0.5, "widest_opening_with_one_missing_Å": 2.6, "energy_of_adding_the_first_eV": {"r²SCAN+rVV10": -0.2, "rev-vdW-DF2": -0.19, "optB88-vdW": -0.32, "HSE06-D3(BJ)": -0.3, "ωB97M-V": -0.21, "spread": "0.13 eV (65%)"}, "notes_on_the_results": {"doubts": ["By r²SCAN+rVV10 this form wouldn't be taken up in 100 s at 100 Pa and then stay for a second, between 100 and 300 °C, so the layer may not form."]}}}, "precursor_on_a_full_layer": {"Mo(110)": {"note": "These take the layer as given, though r²SCAN+rVV10 doesn't show it to stay at 250 or 400 or 550 °C.", "cell": "1.54 nm², with 214 atoms in the slab and its layer, 2×2 k-points and a cutoff of 510 eV", "doubts": ["Some of these results are doubtful; see the notes after them."], "whole_molecule": {"held_by": "the charge that it has traded with the surface, with no bond or hydrogen bond, going by distances", "shortest_distances_Å": {"its Mo to an inhibitor's H": 2.75}, "height_of_its_Mo_above_the_undisturbed_layer's_highest_heavy_atom_Å": 2.9, "bader_charge_of_the_bound_molecule_e": -0.74, "binding_energy_eV": {"r²SCAN+rVV10": -1.75, "rev-vdW-DF2": -1.33, "optB88-vdW": -1.53, "spread": "0.42 eV (24%)"}, "vibrations": "estimated", "desorption": {"log10_prefactor_per_second_at_400_C": 16.8, "log10_rate_constant_per_second": {"r²SCAN+rVV10": [1.4, 4.8, 7.0], "rev-vdW-DF2": [5.4, 8.0, 9.6], "optB88-vdW": [3.5, 6.5, 8.4], "spread": [4.0, 3.2, 2.6]}}}, "notes_on_the_results": {"doubts": ["The whole precursor binds more strongly once it has entered between the inhibitors, which is listed as a reaction.", "The bound precursor is partly or wholly an ion, with no bond to the face or the layer. Such ions repel, so this binding holds only for about one to a cell, and doesn't show that they would fill the sites. No hybrid checked that transfer of charge, which semilocal functionals tend to overstate."]}}, "aminated cristobalite": "It wasn't calculated, since this layer isn't shown to stay at any of these temperatures, by any of the methods."}, "precursor_on_a_layer_with_one_molecule_missing": {"Mo(110)": {"note": "These take the layer as given, though r²SCAN+rVV10 doesn't show it to stay at 250 or 400 or 550 °C.", "cell": "1.54 nm², with 200 atoms in the slab and its layer, 2×2 k-points and a cutoff of 510 eV", "doubts": ["Some of these results are doubtful; see the notes after them."], "not_searched": ["The products of scission of its Mo–Cl bond didn't keep their bonds as DFT relaxed them."], "whole_molecule": {"held_by": "the charge that it has traded with the surface, with no bond or hydrogen bond, going by distances", "shortest_distances_Å": {"its Cl to an inhibitor's H": 2.59}, "height_of_its_Mo_above_the_undisturbed_layer's_highest_heavy_atom_Å": 1.5, "bader_charge_of_the_bound_molecule_e": -0.89, "binding_energy_eV": {"r²SCAN+rVV10": -2.23, "rev-vdW-DF2": -1.7, "optB88-vdW": -1.92, "spread": "0.53 eV (24%)"}, "vibrations": "estimated", "desorption": {"log10_prefactor_per_second_at_400_C": 16.8, "log10_rate_constant_per_second": {"r²SCAN+rVV10": [-3.3, 1.2, 4.1], "rev-vdW-DF2": [1.8, 5.2, 7.3], "optB88-vdW": [-0.2, 3.6, 6.0], "spread": [5.1, 4.0, 3.2]}}}, "fastest_reaction_by_r²SCAN+rVV10_at_400_C": {"doubts": ["Some of these results are doubtful; see the notes after them."], "sort": "an attack at the S that anchors the inhibitor, with a ligand going to the face's Mo", "reaction_energy_eV": {"r²SCAN+rVV10": -4.33, "rev-vdW-DF2": -4.27, "optB88-vdW": -4.29, "spread": "0.06 eV (1%)"}, "vibrations": "estimated", "log10_prefactor_per_second_at_400_C": 12.2, "notes_on_the_results": {"doubts": ["A constrained structure stands in for its transition state, so its rate is rough.", "Its top is a structure with the whole precursor held where its way in between the inhibitors was hardest in the learned potential. That top, and so the barrier, are those of getting in between the inhibitors, and not of the change in bonds.", "The surface without what leaves was built afresh from the undisturbed layer, which gave a lower form than the search's own. No path to that form was searched.", "Other bonds changed too, or an inhibitor was pushed up, and the energies include that."]}}, "notes_on_the_results": {"doubts": ["The whole precursor binds more strongly once it has entered between the inhibitors, which is listed as a reaction.", "The bound precursor is partly or wholly an ion, with no bond to the face or the layer. Such ions repel, so this binding holds only for about one to a cell, and doesn't show that they would fill the sites. No hybrid checked that transfer of charge, which semilocal functionals tend to overstate."]}}, "aminated cristobalite": "It wasn't calculated, since this layer isn't shown to stay at any of these temperatures, by any of the methods."}, "comparison": {"about": "These are calculated steps on ideal slabs, and no forecast of whether or where a film grows, even where the methods agree. A rule that we built on such steps called 22 of 50 published cases of selective deposition rightly (44%), where always saying “no selectivity” gets 25. What follows comes from the same states as the rates above. The precursor's uptake is how often an empty site gains it for at least a second. Where the bound molecule stays that long, every collision is assumed to count, less any that a calculated saddle before that state turns back. Otherwise it's the collisions times the chance of its likeliest reaction that leaves its central atom there. It has a range where a product can fall back or carry that atom off, or where the whole molecule, if it ignored its neighbours, would fill most sites but leaves within a second, as the further step that uses that state up takes a second or no time. Where r²SCAN+rVV10 has a by-product leave within that second, its calculated exit is the further step, and gives no range. By our own criterion the inhibitor stays where a lone molecule takes the layer's form within 100 s at 100 Pa, and then can't return to the gas within a second. A form that loses an H to a metal, or an acidic one to a bare metallic nitride's N or a metal's adsorbed O (whose hop to the metal is assumed), stays instead unless it's over 0.2 eV uphill in free energy, with that H adsorbed or gone as H₂ at 0.1 Pa, and always where we lack the H's energy. The layer is then taken to be complete, unless heat removes one of its molecules, or takes one over the top of a scission on a metal (other than a β hydrogen's), within a second, which may only thin it, and the precursor then has no rate. Nor has it where a form that wouldn't last crosses such a top, or loses one of two fragments other than H, sooner than it returns to the gas. Otherwise, where no form stays the surface is taken to be clean, though a few molecules may still break there, and where only another form does, whose layer wasn't calculated, the precursor has no rate. A layer is full by our own cut-off on what a further molecule gains, and a missing molecule's site is as it was before the inhibitor came. Further bonds, cross-links and reactions of a molecule's leftover ligands are left out, and only a few sorts of loss were searched. A form that has given off a by-product is assumed not to return, though on a hydroxylated oxide it might, by taking a neighbouring OH's proton.", "the_inhibitor's_fate": {"Mo(110)": {"r²SCAN+rVV10": ["thins or decomposes", "thins or decomposes", "thins or decomposes"], "rev-vdW-DF2": ["thins or decomposes", "thins or decomposes", "thins or decomposes"], "optB88-vdW": ["thins or decomposes", "thins or decomposes", "thins or decomposes"]}, "aminated cristobalite": {"r²SCAN+rVV10": ["reacts too slowly to stay", "reacts too slowly to stay", "reacts too slowly to stay"], "rev-vdW-DF2": ["reacts too slowly to stay", "reacts too slowly to stay", "reacts too slowly to stay"], "optB88-vdW": ["reacts too slowly to stay", "reacts too slowly to stay", "reacts too slowly to stay"], "HSE06-D3(BJ)": ["reacts too slowly to stay", "reacts too slowly to stay", "reacts too slowly to stay"], "ωB97M-V": ["reacts too slowly to stay", "reacts too slowly to stay", "reacts too slowly to stay"]}}, "log10_of_the_precursor's_uptake_on_Mo(110)_over_that_on_aminated cristobalite": {"without the inhibitor": {"r²SCAN+rVV10": [0.0, 0.0, 0.1], "rev-vdW-DF2": [0.0, 0.1, 0.7], "optB88-vdW": [0.0, 0.0, 0.1], "spread": [0.0, 0.1, 0.6]}}, "at_400_C": {"without the inhibitor": "By r²SCAN+rVV10, on Mo(110) the precursor binds by 6.8 eV and stays, and is assumed to be taken up at every collision, which is an upper limit, as any barrier on its way in is left out. On aminated cristobalite the precursor is taken up by reacting (N–H* + MoCl₅ → N–MoCl₄* + HCl), at about 10^4 s⁻¹. Its calculated uptake is within tenfold on the two by all 3 methods. It's over 1 s⁻¹ on both by all 3 methods."}}, "run_times": {"about": "Measured hours of all the calculations that this pair draws on, most of which other records share. A card is a GPU.", "programs": ["dft", "dft", "PET-MAD-S 1.6.0", "simple-dftd3 1.7"], "r²SCAN+rVV10": {"core_hours": 1965.18}, "rev-vdW-DF2": {"core_hours": 305.19}, "optB88-vdW": {"core_hours": 266.09}, "HSE06-D3(BJ)": {"core_hours": 54.3}, "ωB97M-V": {"core_hours": 90.94}, "searches, and other runs": {"core_hours": 666.46, "card_hours": 0.23}}}